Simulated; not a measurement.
{"formula": "AgCd2GaSe4", "space_group": "I-42m", "property": "point defect", "of": {"defect": "Cd on Ag's site"}, "method": {"name": "r²SCAN+rVV10 supercell at one k-point, searched from several starting structures in PBEsol, corrected for its size, and set against HSE06's band edges", "program": "VASP 6.6.1, with our DFT code for the band edges and the permittivity, and pydefect 0.10.1 for the correction", "known_error": "This sort of defect wasn't checked systematically, but donors' levels deeper than 0.1 eV were 0.4 eV from measured ones on average, and anion vacancies' 0.6 eV; formation energies were 0.5 eV off for Schottky and Frenkel pairs, nearly all in halides, and a like calculation of neutral oxygen vacancies was 0.8 eV off."}, "notes": ["Charges from +1 to −1 were calculated, in a supercell of 48 atoms whose images lie 11.2 Å apart. There, at one mean-value k-point, away from Γ, VASP relaxed ten defect structures with PBEsol, and then, with r²SCAN+rVV10, the best at each charge that the defect held. A relaxation stops, often at its first step in the second functional, once it is predicted to gain under 4 meV more in the first or 8 meV in the second, and that gain is counted. One that runs out of steps may have up to 50 meV left. The size correction (after Kumagai and Oba) uses a static permittivity of 10.1 to 10.2 by axis.", "Only the nearest neighbours are listed, so longer bonds may be left out.", "The remaining notes are on the crystal's structure and ground state.", "r²SCAN+rVV10 puts Cu's and Ag's filled d levels too high, so such a compound's gap is typically 0.6 to 1.1 eV too narrow, and can close."], "caution": "Some of these results are doubtful; see the notes after them.", "values": {"host_band_gap_eV": 1.44, "stable_charges": [1, 0], "further_charges_may_be_stable": true, "transition_levels": [{"charges": "+1/0", "above_valence_band_eV": 1.43, "below_conduction_band_eV": 0.01, "kind": "shallow donor"}], "formation_energy_with_fermi_level_at_valence_band_top_eV": {"+1": -0.67, "0": 0.76}, "formation_energy_with_fermi_level_in_mid_gap_eV": 0.05, "growth_for_these_energies": {"favours_the_defect": "most", "chemical_potentials_from_elements_at_0_K_eV": {"Cd": -1.01, "Ag": 0.0}, "in_equilibrium_with": ["elemental Ag", "solid AgGaSe₂ from the Materials Project", "solid CdGa₂Se₄ from the Materials Project"]}, "opposite_growth": {"chemical_potentials_from_elements_at_0_K_eV": {"Cd": -1.4, "Ag": -0.16}, "in_equilibrium_with": ["solid CdSe from the Materials Project", "solid AgGaSe₂ from the Materials Project", "solid AgSe₂ (structure by analogy)", "solid Ag₉GaSe₆ from the Materials Project"], "adds_to_formation_energy_eV": 0.23}}, "structure": {"cell": {"a": 6.053, "c": 11.533}, "sites": [["Ag", "2a", 0, 0, 0], ["Cd", "4d", 0, 0.5, 0.25], ["Ga", "2b", 0, 0, 0.5], ["Se", "8i", 0.2334, 0.2334, 0.383]], "relaxed_in": "r²SCAN+rVV10", "starting_structure": "a calculated one from the Alexandria database"}, "ground_state": {"method": "r²SCAN+rVV10", "program": "our DFT code", "energy_above_hull_meV_per_atom": 2, "magnetic_order": "none"}, "notes_on_the_results": {"notes": ["Aligned by the mean electrostatic potential, HSE06's valence-band top lies 0.33 eV below r²SCAN+rVV10's, and its conduction-band bottom 0.26 eV above r²SCAN+rVV10's, whose gap is 0.85 eV with the supercell's settings. Unless it is said below, a deep level stays put while those edges move, so its depth changes by that edge's shift.", "The level (+1/0) is shallow: no deeper state of its electron was found by a search that began in PBEsol, and a hydrogen-like model with a calculated band mass of 0.11 free-electron masses binds it by roughly 0.015 eV.", "At a charge of +1, it has 4 Se at 2.69 Å, where Ag had 4 Se at 2.65 Å.", "These energies put the crystal 2 meV per atom above its competing phases of other formulas, which is within the functional's error, so it is taken as level with them, which narrows the chemical potentials' range or fixes them.", "At a charge of −1 the extra electrons spread widely from each of the search's usual starting structures that settled in PBEsol, whose conduction band lies too low. So four distorted starting structures were relaxed again at a k-point where that band lies 0.64 eV higher. The lowest structure that kept those electrons localised gave no such state back at the usual k-point, with its atoms held. A DX centre isn't ruled out.", "With the Fermi level less than 0.67 eV above the valence-band top its energy is below zero, so it would form until it had pushed the Fermi level back."]}, "run_times": {"this_property": ["Our DFT code, r²SCAN single point, 2 runs (8 atoms): 9 s (75 k-points) and 14 s (200 k-points) on 4 vCPUs (AMD EPYC).", "Our DFT code, r²SCAN single point with band energies, 3 runs (8 atoms, 5×5×5 k-mesh): from 10 s (bands at 3 k-points) to 25 s (bands at 70 k-points) on 4 vCPUs (AMD EPYC), summing to 47 s.", "Our DFT code, HSE06 single point with band energies (8 atoms, 75 k-points, bands at 1 k-point): 47 s on 16 vCPUs (AMD EPYC).", "Our DFT code, r²SCAN DFPT Γ-point phonons, permittivity and Born charges with their ground state (8 atoms, 5×5×5 k-mesh, further k-points of its own for the field's response): 67 s on 16 vCPUs (AMD EPYC).", "pydefect, finite-size charge corrections, 10 runs: 2 to 3 s each on 4 vCPUs (AMD EPYC), summing to 21 s.", "Its runs, timed or not, include those on the perfect crystal, and any on an element, but not those behind its hull of competing phases."]}}